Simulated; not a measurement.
{"formula": "HfTi2Ni2Pd2As4", "space_group": "Pm", "property": "band gap", "method": {"name": "HSE06, without phonons or spin–orbit coupling, but for the values that name the coupling", "program": "dft", "known_error": "In our tests HSE06 closed several narrow gaps, of up to 0.3 eV, and an optical one of 0.75 eV. A zero can also be false where the real crystal has a lower symmetry."}, "structure": {"cell": {"a": 6.365, "b": 3.77, "c": 7.372, "beta": 90.85}, "sites": [["Hf", "1a", 0, 0, 0], ["Ti", "1b", 0.0771, 0.5, 0.3763], ["Ti", "1b", 0.5615, 0.5, 0.5005], ["Ni", "1a", 0.3762, 0, 0.2544], ["Ni", "1b", 0.1689, 0.5, 0.7493], ["Pd", "1a", 0.9109, 0, 0.6283], ["Pd", "1b", 0.6707, 0.5, 0.122], ["As", "1a", 0.3024, 0, 0.5766], ["As", "1a", 0.7779, 0, 0.3183], ["As", "1b", 0.2852, 0.5, 0.0667], ["As", "1b", 0.7537, 0.5, 0.8005]], "relaxed_in": "r²SCAN", "starting_structure": "a calculated one from the Open Quantum Materials Database"}, "values": {"band_gap_eV": 0.0, "band_gap_with_spin_orbit_eV": 0.0}, "ground_state": {"method": "r²SCAN", "program": "dft", "energy_above_hull_meV_per_atom": 46, "band_gap_eV": 0.0, "band_gap_with_spin_orbit_eV": 0.0, "magnetic_order": "none"}, "notes_on_the_results": {"notes": ["The valence and conduction bands overlap, by at least 0.30 eV.", "When HSE06 is made self-consistent with spin–orbit coupling, any gap is still under 0.05 eV."]}, "run_times": {"this_property": ["HSE06 single point with band energies (11 atoms, 105 k-points, bands at 14 k-points): 31 s on 16 vCPUs (AMD EPYC).", "HSE06+SOC single point with band energies (11 atoms, 105 k-points, bands at 3 k-points): 2.7 min on 32 vCPUs (AMD EPYC).", "Together these used 96 vCPU-minutes."]}}